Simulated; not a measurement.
{"formula": "TiCuGa2", "space_group": "P4/mmm", "property": "surface energy and work function", "of": {"face": "(1 0 0)", "terminations": ["TiGa, with CuGa at 1.95 Å beneath it as cut", "CuGa, with TiGa at 1.95 Å beneath it as cut"]}, "method": {"name": "r²SCAN on a slab", "program": "dft", "known_error": "In our r²SCAN tests, work functions were 0.2 eV too low on average and up to 0.7 (37 faces of 16 crystals), and five elements' mean surface energies within 21% of measurement; compounds' are untested."}, "notes": ["The surface stress is rough: in our test on one face of a metal, it went from 0.8 to 1.9 N/m with the mesh and the thickness.", "The cut breaks 13.7 Cu–Ga (2.71 Å), 13.7 Ga–Ga (2.76 Å), 13.7 Ti–Cu (2.76 Å) and 13.7 Ti–Ga (2.71 Å) bonds per nm², for the two new faces together.", "The slab's two sides differ, so its energy and stress are their means, and any pair of numbers is in the order of the terminations.", "The slab is bare and stoichiometric. A learned potential (PET-OMat) chose its cut and starting positions, from which r²SCAN relaxed it, with its middle held. A reconstruction may have been missed, and no other thickness was tried."], "values": {"mean_surface_energy_J_per_m2": 1.72, "work_function_eV": [4.1, 4.28], "mean_tensile_surface_stress_averaged_over_directions_N_per_m": 1.8, "outer_atoms_move_out_from_slab_middle_A": [{"Ti": -0.04, "Ga": 0.07}, {"Cu": -0.09, "Ga": 0.01}]}, "structure": {"cell": {"a": 3.898, "c": 3.752}, "sites": [["Ti", "1a", 0, 0, 0], ["Cu", "1c", 0.5, 0.5, 0], ["Ga", "2e", 0, 0.5, 0.5]], "relaxed_in": "r²SCAN", "starting_structure": "a calculated one from the Open Quantum Materials Database", "slab": {"atoms": 16, "thickness_A": 15.6, "surface_cell": {"a": 3.75, "b": 3.9, "gamma": 90.0}}}, "ground_state": {"method": "r²SCAN", "program": "dft", "energy_above_hull_meV_per_atom": 0, "magnetic_order": "none"}, "run_times": {"this_property": ["The learned potential PET-OMat, first guess at the structure, which DFT may not use (4 atoms): 10 s on 4 vCPUs (AMD EPYC).", "The learned potential PET-OMat, screening and relaxations of candidate slabs, 3 runs (at most 112 atoms): from 36 s (1 face) to 2.6 min (13 faces) on 16 vCPUs (AMD EPYC), summing to 3.8 min.", "r²SCAN relaxation in a fixed cell, 2 runs (cell with vacuum): 37 s (16 atoms, 100 k-points, 4 steps) and 86 s (28 atoms, 49 k-points, 6 steps) on 4 vCPUs.", "r²SCAN single point, 4 runs: from 14 s (4 atoms, 3,570 k-points) to 2.4 min (16 atoms, 210 k-points, cell with vacuum) on 4 vCPUs, summing to 5.1 min.", "r²SCAN relaxation in a fixed cell, 2 runs (cell with vacuum, 5 steps): 20 s (16 atoms, 100 k-points) and 48 s (32 atoms, 50 k-points) on 16 vCPUs.", "r²SCAN single point, 2 runs: 15 s (4 atoms, 3,528 k-points) and 47 s (16 atoms, 196 k-points, cell with vacuum) on 4 vCPUs (AMD EPYC).", "r²SCAN single point, 2 runs: 10 s (8 atoms, 1,764 k-points) and 51 s (32 atoms, 98 k-points, cell with vacuum) on 16 vCPUs (AMD EPYC).", "Together these used 2.1 vCPU-hours.", "These runs were for 4 cuts of its faces together."]}}